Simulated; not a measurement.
{"formula": "ScMo2O7F", "space_group": "P2/c", "property": "Seebeck coefficient against doping and temperature", "of": {"carriers": "electrons"}, "method": {"name": "Boltzmann equation at a constant relaxation time, on HSE06's bands with spin–orbit coupling, as our own script fitted them to its levels and r²SCAN's", "program": "The DFT code and BoltzTraP2 26.3.1", "known_error": "In our only tests with gaps over 1 eV in r²SCAN, on three oxides and TiCoSb, whose gaps reach 2.2 eV, it fell short of all 14 measured coefficients, typically by a third. Our checks add no k-points between the lines that a note describes, so a value can occasionally be off by several times what they show, above all where many bands cross near an edge, as in a supercell."}, "notes": ["Each mass is that of one parabolic band with as many electrons and the same conductivity or Seebeck coefficient.", "While one sign of carrier conducts, the coefficient depends on how the relaxation time changes with energy, and not on its length. The second set of values has scattering in proportion to the density of states, which in doped crystals missed measurements by more, nearly always falling short, and sometimes had the wrong sign.", "The highest power factor is sought among the dopings of 10¹⁷ to 10²¹ per cm³ that give the coefficient the carriers' own sign, and leave the Fermi level within 0.5 eV of the gap.", "Doping only moves the Fermi level in the static crystal's bands, which is crude at 10²¹ per cm³. Phonon drag and polarons are left out, and whether the crystal can be so doped or so heated isn't calculated.", "The remaining notes are on the crystal's structure and ground state.", "The gap in r²SCAN is typically 20 to 30% too narrow, by our tests."], "caution": "Some of these results are doubtful; see the notes after them.", "structure": {"cell": {"a": 4.054, "b": 6.325, "c": 11.219, "beta": 90.32}, "sites": [["Sc", "2e", 0, 0.2154, 0.25], ["Mo", "4g", 0.0908, 0.3185, 0.5927], ["O", "2e", 0, 0.5608, 0.25], ["O", "4g", 0.0018, 0.3458, 0.069], ["O", "4g", 0.0153, 0.0574, 0.6325], ["O", "4g", 0.4875, 0.3334, 0.9046], ["F", "2f", 0.5, 0.2138, 0.25]], "relaxed_in": "r²SCAN", "starting_structure": "a guess, made by putting other elements into another crystal's structure, and relaxing or resizing it with learned potentials"}, "values": {"net_doping_per_cm3": [1e+18, 1e+19, 1e+20, 1e+21], "seebeck_coefficient_microvolt_per_K": {"300 K": [-602, -403, -206, -41], "600 K": [-663, -465, -267, -86], "900 K": [-706, -507, -310, -126]}, "seebeck_coefficient_with_scattering_by_density_of_states_microvolt_per_K": {"300 K": [-594, -396, -199, -20], "600 K": [-643, -445, -246, -41], "900 K": [-671, -473, -274, -71]}, "seebeck_coefficient_by_axis_microvolt_per_K": {"best conducting": {"300 K": [-600, -402, -205, -43], "600 K": [-662, -464, -266, -86], "900 K": [-704, -506, -309, -124]}, "second": {"300 K": [-604, -405, -207, -38], "600 K": [-663, -465, -266, -83], "900 K": [-704, -506, -308, -122]}, "third": {"300 K": [null, null, null, null], "600 K": [null, null, null, null], "900 K": [null, null, null, -314]}}, "conductivity_over_relaxation_time_1e18_per_ohm_m_s": {"300 K": [0.021, 0.21, 2.1, 17], "600 K": [0.019, 0.19, 1.9, 15], "900 K": [0.016, 0.16, 1.6, 13]}, "conductivity_over_relaxation_time_by_axis_1e18_per_ohm_m_s": {"best conducting": {"300 K": [0.036, 0.36, 3.6, 30], "600 K": [0.033, 0.33, 3.2, 26], "900 K": [0.028, 0.27, 2.7, 22]}, "second": {"300 K": [0.026, 0.26, 2.6, 22], "600 K": [0.024, 0.24, 2.4, 19], "900 K": [0.021, 0.2, 2.0, 16]}, "third": {"300 K": [null, null, null, null], "600 K": [null, null, null, null], "900 K": [null, null, null, 0.55]}}, "fermi_level_above_the_conduction_band_bottom_eV": {"300 K": [-0.13, -0.07, 0.0, 0.16], "600 K": [-0.29, -0.17, -0.05, 0.14], "900 K": [-0.48, -0.31, -0.12, 0.11]}, "conductivity_mass_in_electron_masses": {"300 K": [1.4, 1.4, 1.4, 1.6], "600 K": [1.5, 1.5, 1.5, 1.8], "900 K": [1.7, 1.8, 1.8, 2.2]}, "seebeck_mass_in_electron_masses": {"300 K": [2.3, 2.3, 2.2, 1.4], "600 K": [1.9, 1.9, 1.8, 1.5], "900 K": [1.7, 1.7, 1.7, 1.6]}, "highest_power_factor_over_relaxation_time_1e10_W_per_m_K2_s": {"300 K": 9.1, "600 K": 16, "900 K": 23}, "doping_at_that_power_factor_per_cm3": {"300 K": 2e+20, "600 K": 3e+20, "900 K": 5e+20}, "seebeck_coefficient_at_that_power_factor_microvolt_per_K": {"300 K": -170, "600 K": -173, "900 K": -176}, "gap_of_these_bands_eV": 3.95}, "ground_state": {"method": "r²SCAN", "program": "dft", "energy_above_hull_meV_per_atom": 0, "magnetic_order": "none"}, "notes_on_the_results": {"notes": ["The bands are r²SCAN's, corrected by a fit to HSE06's own levels at 38 k-points. Near the edges the fit misses a point that is left out of it by about 2 meV, on average.", "The bands have a gap of 3.95 eV, against a gap of 2.95 eV in r²SCAN with spin–orbit coupling.", "Within 0.3 eV of their bottom, the conduction bands have minima at Γ (one valley) and at Γ (one valley, 0.23 eV higher).", "The sums count the calculated bands' states within 1.2 eV of the band edges, with BoltzTraP2's limit on the Fermi function's argument (fd._FD_XMAX) set to 60. For the second set, our script finds the mean squared velocity at each energy in bins of 0.005 meV, on up to eight randomly shifted k-meshes.", "BoltzTraP2 interpolated the bands from 981 k-points that symmetry leaves distinct, and misses further points near the edges by about 1 meV. The crystal's lattice planes lie up to 11.2 Å apart, so each k-point near a band edge was put on a line of 16 across the zone, at right angles to those planes. As a check, the sums were repeated with lines of half as many, and with a Fourier series that is smoother from one line to the next, each time with other random shifts. That changes the given tables of Seebeck coefficients and conductivities by 3% or less, with a coefficient's size taken as at least 86 μV/K and at most 500. The values along an axis are null wherever it conducts under 2% as well as the best, since the fit's errors of a few meV can exceed the bands' own dispersion along it.", "The values without an axis are for grains of all orientations side by side. In so low a symmetry the axes are the conductivity's principal ones, which are found anew at each doping and temperature. It can conduct under 5% as well along the third as it does at best, so the coefficient there is of little use."]}, "run_times": {"this_property": ["r²SCAN+SOC single point with band energies, 7 runs (22 atoms, 30 k-points): from 11 s (bands at 4 k-points) to 40 s (bands at 65 k-points) on 16 vCPUs, summing to 2.9 min.", "Gaussian-process model of a hybrid's correction to the bands, 3 runs: 2 s each on 4 vCPUs (Intel Xeon), summing to 6 s.", "HSE06+SOC single point with band energies, 4 runs (22 atoms, 18 k-points, light settings): from 55 s (bands at 9 k-points) to 94 s (bands at 6 k-points) on 32 vCPUs, summing to 4.9 min.", "r²SCAN+SOC single point with band energies, 10 runs (22 atoms, 30 k-points): from 33 s (bands at 78 k-points) to 8.1 min (bands at 79 k-points) on 16 vCPUs (Intel Xeon), summing to 21 min.", "BoltzTraP2, band interpolation and Boltzmann transport, 3 runs (22 atoms, 22 bands): from 28 s (497 irreducible k-points) to 44 s (981 irreducible k-points) on 4 vCPUs, summing to 1.9 min.", "BoltzTraP2, band interpolation and search for valleys (22 atoms, 22 bands, 200 irreducible k-points): 4 s on 4 vCPUs (Intel Xeon).", "Together these used 9.1 vCPU-hours."]}}